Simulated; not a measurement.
{"formula": "C2H9N5O7", "space_group": "P-1", "property": "effective masses", "method": {"name": "r²SCAN+rVV10 without spin–orbit coupling or phonons, as the bare bands' conductivity masses, averaged over each edge's carriers at 300 K", "program": "The DFT code and BoltzTraP2 26.3.1", "known_error": "We have no test on crystals of molecules or on bands as narrow as its electrons', whose masses depend strongly on the functional, and whose real carriers often hop as small polarons."}, "notes": ["A carrier's mass is the harmonic mean over directions.", "The distance to the next band is the least at one k-point, among the states within 0.1 eV of the edge.", "A density-of-states mass gives the effective density of states at 300 K, and can lie under the conductivity mass where a band isn't parabolic.", "Values are capped at 50 mₑ. A heavier mass is only rough, and the interpolation's noise can make it far too light.", "Coordinates of k are in the reciprocal axes of the conventional cell.", "The remaining notes are on the crystal's structure and ground state.", "In a crystal of molecules, the gap in r²SCAN+rVV10 was typically 35 to 45% narrower than by G₀W₀ in our tests."], "values": {"electron_mass_mₑ": 33, "electron_masses_by_direction_mₑ": {"at 24° from the normal to the bc plane": 18, "at 10° from [1−1−1]": 36, "at 17° from [01−1]": "over 50"}, "electron_density_of_states_mass_mₑ": 14, "effective_density_of_conduction_states_at_300_K_per_cm3": 1.4e+21, "conduction_bottom_at": "zone-boundary point k = (0, 0.5, −0.5)", "distance_to_the_next_conduction_band_eV": 0.01, "hole_mass_mₑ": 2.7, "hole_masses_by_direction_mₑ": {"at 35° from [111]": 1.7, "at 24° from [1−1−1]": 2.1, "at 21° from [01−1]": 27}, "hole_density_of_states_mass_mₑ": 3.2, "effective_density_of_valence_states_at_300_K_per_cm3": 1.5e+20, "valence_top_at": "zone-boundary point k = (0.5, 0, 0)", "distance_to_the_next_valence_band_eV": 0.06}, "structure": {"cell": {"a": 3.586, "b": 8.983, "c": 12.519, "alpha": 109.01, "beta": 96.31, "gamma": 96.78}, "sites": [["C", "2i", 0.0566, 0.313, 0.1879], ["C", "2i", 0.1114, 0.2852, 0.0715], ["H", "2i", 0.0275, 0.8302, 0.989], ["H", "2i", 0.1499, 0.7936, 0.4861], ["H", "2i", 0.1494, 0.3146, 0.4611], ["H", "2i", 0.1833, 0.7726, 0.1857], ["H", "2i", 0.2097, 0.0299, 0.4166], ["H", "2i", 0.2391, 0.3302, 0.5994], ["H", "2i", 0.3166, 0.9662, 0.2132], ["H", "2i", 0.4431, 0.4247, 0.9091], ["H", "2i", 0.4274, 0.1227, 0.7152], ["O", "2i", 0.0488, 0.9067, 0.3306], ["O", "2i", 0.1826, 0.4699, 0.3799], ["O", "2i", 0.3006, 0.3286, 0.9194], ["O", "2i", 0.2713, 0.9395, 0.8729], ["O", "2i", 0.2972, 0.7883, 0.7001], ["O", "2i", 0.3589, 0.133, 0.4952], ["O", "2i", 0.4209, 0.5561, 0.2551], ["N", "2i", 0.1335, 0.2537, 0.5177], ["N", "2i", 0.1773, 0.8091, 0.7922], ["N", "2i", 0.2194, 0.45, 0.2786], ["N", "2i", 0.3026, 0.3859, 0.0371], ["N", "2i", 0.2939, 0.8789, 0.2494]], "relaxed_in": "r²SCAN+rVV10", "starting_structure": "a measured one from the Crystallography Open Database"}, "ground_state": {"method": "r²SCAN+rVV10", "program": "dft", "energy_above_hull_meV_per_atom": 591, "magnetic_order": "none"}, "notes_on_the_results": {"notes": ["Electrons, whose edge lies at the zone-boundary point k = (0, 0.5, −0.5): 17.8 mₑ at 24° from the normal to the bc plane, 36.1 at 10° from [1−1−1] and 170 at 17° from [01−1], with a harmonic mean of 33.4. Their density-of-states mass, with all bands and valleys, is 14.4 mₑ. At the edge's own wavevector, the next band lies 0.06 eV higher. Among the states within 0.1 eV of the edge, that vertical distance falls to about 0.01 eV.", "The remaining notes are on the crystal's structure and ground state.", "Its volume ends 5% smaller than in the measured structure from which it began. The calculation leaves out thermal and zero-point expansion."]}, "run_times": {"this_property": ["r²SCAN+rVV10 single point with band energies, 5 runs (46 atoms, 32 k-points): from 14 s (bands at 85 k-points) to 49 s (bands at 217 k-points) on 16 vCPUs, summing to 2.2 min.", "BoltzTraP2, band interpolation and Boltzmann transport (46 atoms, 6 bands, 484 irreducible k-points): 8 s on 4 vCPUs (AMD EPYC).", "Together these used 37 vCPU-minutes."]}}